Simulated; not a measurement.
{"formula": "SnBi2Se", "space_group": "P2_1/m", "property": "relaxed structure and formation energy", "method": {"name": "r²SCAN+rVV10", "program": "our DFT code", "known_error": "On layered crystals in our tests, it missed measured formation enthalpies by 0.08 eV per atom and volumes by 1.9% on average. Its competing phases and elements may have used any of our builds. Put on one zero, their energies agreed within 0.13 meV per atom in nine of ten, but about one magnetic run in fifty ended in another state."}, "notes": ["The hull is built from a list of measured and predicted phases of these elements, in the same method. Most of those were relaxed by a learned potential and then loosely by DFT, which in a few left the potential's cell as it was.", "Without spin–orbit coupling, which lowers free atoms of Tl, Pb, Bi and Po, the cohesive energy is too high.", "A label such as Bi1 counts that element's sites, in the structure's order.", "The formation energy is relative to grey Sn, rhombohedral Bi and trigonal Se.", "Our list of phases has no other structure of this formula, so none was compared."], "values": {"formation_energy_eV_per_atom": -0.154, "energy_above_hull_meV_per_atom": 85, "cohesive_energy_eV_per_atom": 2.97, "band_gap_eV": 0.0, "states_at_fermi_level_per_eV_per_atom": null, "unenhanced_sommerfeld_coefficient_mJ_per_K2_per_mol_of_atoms": null, "density_g_per_cm3": 8.23, "volume_Å3_per_atom": 31.07, "magnetic_order": "none", "formation_energy_with_spin_orbit_eV_per_atom": -0.142, "band_gap_with_spin_orbit_eV": 0.0, "states_at_fermi_level_with_spin_orbit_per_eV_per_atom": null, "dimensions_of_bonding": 2, "is_polar": false, "nearest_neighbours_Å": {"Sn–Se": 2.73, "Bi–Bi": 3.04}, "neighbours": {"Sn": "5 Se (1 at 2.73, 2 at 2.88 and 2 at 3.48 Å) and 2 Bi at 3.67 and 3.77 Å", "Bi1": "5 Bi (1 at 3.04 and 4 at 3.22 Å) and 2 Sn at 3.67 and 3.77 Å", "Bi2": "5 Bi (1 at 3.04 and 4 at 3.22 Å) [square pyramid]", "Se": "5 Sn (1 at 2.73, 2 at 2.88 and 2 at 3.48 Å) [SeSn₃ trigonal pyramid]"}, "shortest_distances_of_other_pairs_Å": {"Sn–Sn": 3.96}, "lowest_mixture_of_other_formulas": [{"formula": "SnSe", "space_group": "Pnma", "share_of_atoms": 0.5, "formation_energy_eV_per_atom": -0.478, "structure_is_from": "the Materials Project"}, {"formula": "Bi", "share_of_atoms": 0.5}], "energy_above_that_mixture_meV_per_atom": 85}, "structure": {"cell": {"a": 4.536, "b": 4.391, "c": 12.486, "beta": 91.86}, "sites": [["Sn", "2e", 0.1827, 0.25, 0.1162], ["Bi", "2e", 0.7221, 0.25, 0.3524], ["Bi", "2e", 0.7726, 0.25, 0.5961], ["Se", "2e", 0.2258, 0.25, 0.8988]], "relaxed_in": "r²SCAN+rVV10", "before_relaxation": {"source": "a calculated one from the Alexandria database", "space_group": "P2_1/m", "cell": {"a": 4.541, "b": 4.422, "c": 12.829, "beta": 92.96}, "sites": [["Sn", "2e", 0.2044, 0.25, 0.1116], ["Bi", "2e", 0.7199, 0.25, 0.3498], ["Bi", "2e", 0.7733, 0.25, 0.593], ["Se", "2e", 0.2195, 0.25, 0.896]]}}, "notes_on_the_results": {"notes": ["DFT reaches this structure both by itself and after a learned potential has taken the relaxation's first steps. No distortion of lower symmetry was looked for, except any that an order of spins or orbitals brings, so the crystal may be unstable against one.", "The values with spin–orbit coupling rest on a further run, with no atom moved. All the others leave it out. In our tests on six compounds, our DFT code and VASP differed by 0.01 eV per atom on average in the coupling's effect on the formation energy. Its states at the Fermi level have no value with spin–orbit coupling, since the further runs, on their own k-points, don't agree well enough with the ground state.", "Through its 5 Se, Sn shares edges with 8 Sn, and corners with 4 Sn (Sn–Se–Sn 167°). That count leaves out Bi.", "The strongest bonds, judged by their lengths, form layers and chains, and the shortest contact between those is Sn–Se at 3.48 Å. That joins two of one kind of part, and not parts of different kinds.", "No lower state came from starting with parallel or opposed spins.", "It has no gap, as the valence and conduction bands overlap, by at least 0.42 eV.", "With spin–orbit coupling it has no gap, as the valence and conduction bands overlap by at least 0.28 eV. Without it there is none, as they overlap by at least 0.42 eV. The two overlaps come from different k-points, so a change in them needn't all be the coupling's.", "No value is given for the states at the Fermi level or the Sommerfeld coefficient, since the k-mesh may be too coarse for them."]}, "run_times": {"relaxation_and_ground_state": ["The learned potential PET-MAD, first guess at the structure, which DFT may not use (8 atoms): 15 s on 4 vCPUs (AMD EPYC).", "Our DFT code, r²SCAN+rVV10 single point, 5 runs (8 atoms): from 11 s (128 k-points, light settings) to 29 s (40 k-points, spin-polarised) on 4 vCPUs (AMD EPYC), summing to 90 s.", "Our DFT code, r²SCAN+rVV10 single point, 7 runs (spin-polarised, light settings): from 8 s to 27 s (both of those: 8 atoms, 140 k-points) on 16 vCPUs (AMD EPYC), summing to 94 s.", "Our DFT code, r²SCAN+rVV10 relaxation, 5 runs (8 atoms): from 10 s (60 k-points, 6 steps) to 31 s (378 k-points, 9 steps) on 16 vCPUs (AMD EPYC), summing to 1.8 min.", "Our DFT code, r²SCAN+rVV10 single point with band energies, 3 runs (8 atoms, 196 k-points): from 11 s (bands at 78 k-points) to 15 s (bands at 265 k-points) on 16 vCPUs (AMD EPYC), summing to 39 s.", "Our DFT code, r²SCAN+rVV10 single point with density of states (8 atoms, 105 k-points, 840-point k-mesh for the density of states): 11 s on 16 vCPUs (AMD EPYC).", "Our DFT code, r²SCAN+rVV10+SOC single point with density of states (8 atoms, 105 k-points, 840-point k-mesh for the density of states): 31 s on 16 vCPUs (AMD EPYC).", "Our DFT code, r²SCAN+rVV10+SOC single point with band energies (8 atoms, 105 k-points, bands at 16 k-points): 16 s on 16 vCPUs (AMD EPYC).", "Together these used 87 vCPU-minutes."]}}